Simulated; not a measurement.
{"formula": "YBiMg2O6", "space_group": "R3", "property": "elastic stiffness", "method": {"name": "r²SCAN, from the stresses under strains of about 1% with the atoms relaxed, at 0 K", "program": "dft", "known_error": "In our tests of r²SCAN on semiconductors and insulators without moments, the bulk modulus was typically 6% from the measured one (167 crystals), and the shear modulus 4%, mostly too high (57)."}, "notes": ["The constants are the independent ones, in Voigt's notation, with x along a and y in the plane of a and b.", "The first three moduli are a polycrystal's, as Hill's means of Reuss's and Voigt's bounds, and they give the sound speeds and the Debye temperature. The hydrostatic bulk modulus is a single crystal's, in the limit of zero pressure. The minimum conductivity is Cahill's estimate of what vibrations alone would carry in the same solid fully disordered, at high temperature, and isn't the crystal's.", "An elastically stable crystal can still have unstable vibrations.", "The values leave out spin–orbit coupling.", "The remaining notes are on the crystal's structure and ground state.", "The gap in r²SCAN is typically 20 to 30% too narrow, by our tests."], "values": {"bulk_modulus_GPa": 132, "shear_modulus_GPa": 73.7, "young_modulus_GPa": 186, "poisson_ratio": 0.26, "elastically_stable": true, "elastic_constants_GPa": {"C11": 249, "C12": 107, "C13": 74.7, "C33": 193, "C44": 77.9, "C14": 2.5, "C15": -9.5}, "density_g_per_cm3": 6.03, "hydrostatic_bulk_modulus_GPa": 130, "bulk_modulus_bounds_GPa": [130, 134], "shear_modulus_bounds_GPa": [72.9, 74.5], "universal_anisotropy_index": 0.14, "bulk_over_shear_modulus": 1.79, "young_moduli_along_x_y_z_GPa": [191, 191, 162], "linear_compressibilities_along_x_y_z_per_TPa": [2.05, 2.05, 3.59], "longitudinal_sound_speed_km_per_s": 6.18, "transverse_sound_speed_km_per_s": 3.5, "mean_sound_speed_km_per_s": 3.89, "debye_temperature_K": 503, "minimum_lattice_thermal_conductivity_W_per_m_K": 1.4}, "structure": {"cell": {"a": 5.406, "c": 14.452}, "sites": [["Y", "3a", 0, 0, 0], ["Bi", "3a", 0, 0, 0.4885], ["Mg", "3a", 0, 0, 0.2814], ["Mg", "3a", 0, 0, 0.7844], ["O", "9b", 0.0056, 0.3105, 0.884], ["O", "9b", 0.028, 0.635, 0.0545]], "relaxed_in": "r²SCAN", "starting_structure": "a calculated one from the Alexandria database"}, "ground_state": {"method": "r²SCAN", "program": "dft", "energy_above_hull_meV_per_atom": 25, "magnetic_order": "none"}, "run_times": {"this_property": ["r²SCAN relaxation in a fixed cell for the elastic constants, 4 runs (10 atoms, 162 k-points): from 17 s (4 steps) to 21 s (5 steps) on 16 vCPUs (AMD EPYC), summing to 75 s.", "r²SCAN relaxation in a fixed cell for the elastic constants (10 atoms, 162 k-points, 2 steps): 16 s on 4 vCPUs (AMD EPYC).", "Together these used 21 vCPU-minutes."]}}